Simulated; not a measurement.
{"formula": "Au4GaSb", "space_group": "P-1", "property": "optical response and colour of a metal", "method": {"name": "r²SCAN", "program": "dft", "known_error": "In our tests on 21 metals, its reflectance near 633 nm missed the measured one by 4 percentage points in the median, but by 19 to 28 in copper, TiN and AuAl₂, and in an earlier test by 38 in VN."}, "notes": ["The spectrum is that of independent particles, without local fields or spin–orbit coupling. The free electrons' damping isn't calculated, but taken as 0.1 eV. The transitions between bands are smeared by 0.1 eV, and their lifetimes, which would smooth peaks and dips, are left out.", "A reflectance is a flat surface's at normal incidence, and the colour is that of its mirror reflection in daylight. They and ε are means over polarisations. The film is free-standing and has that mean ε, and the sunlight is AM1.5G. The sphere is far smaller than the wavelength, and a value for a range is a mean over photon energy.", "r²SCAN puts the filled d bands of Au too high, so any transitions from them begin too low, in a true metal by some tenths of an eV.", "The lowest plasmon is taken as the first energy at which ε₁ rises through zero with an ε₂ under 2, or under 5 if that zero is sharp. The strongest peak of energy loss can lie far higher. Over 8 eV ε₁ often grazes zero, so the plasmon can be many eV wide, and another zero could have counted. Its energy hasn't been tested against measurement."], "structure": {"cell": {"a": 4.054, "b": 4.236, "c": 7.433, "alpha": 103.91, "beta": 90.81, "gamma": 105.52}, "sites": [["Au", "2i", 0.2847, 0.4737, 0.8496], ["Au", "2i", 0.3531, 0.024, 0.316], ["Ga", "1a", 0, 0, 0], ["Sb", "1g", 0, 0.5, 0.5]], "relaxed_in": "r²SCAN", "starting_structure": "a calculated one from the Alexandria database"}, "values": {"unscreened_plasma_energy_of_free_electrons_eV": 7.04, "least_unscreened_plasma_energy_over_polarisations_eV": 6.5, "polarisation_of_plasmon_and_onset": "in the direction in which the crystal conducts best", "lowest_plasmon_eV": 10.28, "interband_onset_eV": null, "reflectance_percent": {"450 nm": 75, "550 nm": 77, "633 nm": 77, "650 nm": 77}, "permittivity_at_633_nm": {"ε1": -23, "ε2": 23}, "interband_ε2": {"0.5 eV": 90, "0.75 eV": 68, "1 eV": 57, "1.25 eV": 44, "1.5 eV": 33, "2 eV": 21, "3 eV": 8.0, "5 eV": 5.0}, "plasmonic_quality_−ε1/ε2_at_633_nm": 1.0, "colour_CIELAB": {"L*": 90, "a*": 0, "b*": 2, "C*": 2}, "sunlight_absorbed_by_an_opaque_piece_percent": 22, "daylight_through_a_10_nm_film_percent": 18, "width_of_hyperbolic_range_eV": 0.0, "absorption_of_a_small_sphere_in_water_um2_per_um3": {"400 to 700 nm": 12, "700 to 1350 nm": 2.4}, "mean_interband_ε2_from_800_to_2500_nm": 56}, "ground_state": {"method": "r²SCAN", "program": "dft", "energy_above_hull_meV_per_atom": 81, "magnetic_order": "none"}, "notes_on_the_results": {"notes": ["The free electrons' plasma energy is 7.04 eV (7.5 at 30° from a, 7.1 at 32° from b and 6.5 at 35° from c). The plasmon is given for light polarised in the direction in which the crystal conducts best. With the transitions between bands, the lowest plasmon lies at 10.28 eV, where that polarisation's ε₁ rises through zero and ε₂, with the free electrons' part, is 1.7.", "For light polarised in the direction in which the crystal conducts best, the ε₂ of the transitions between bands is already over 1 at 0.3 eV, the lowest energy that is looked at, so no onset is given. A clear window, in which it stays under 1 just above the plasmon, is looked for only where the plasmon lies under 5 eV.", "At 633 nm, depending on the polarisation, the reflectance runs from 76 to 79%, a contrast of 3 points.", "The absorption of a small sphere of it in water has no strong, clear peak between 0.5 and 5 eV, but rises to 105 μm² per μm³ by 5 eV. The sphere's plasmon needs ε₁ near −3.5 and a small ε₂."]}, "run_times": {"this_property": ["r²SCAN single point with independent-particle optics (6 atoms, 540 k-points, 89 bands, k·p interpolation between the k-points): 70 s on 16 vCPUs (Intel Xeon)."]}}